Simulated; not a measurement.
{"formula": "FeF4", "space_group": "P2_12_12_1", "property": "magnetocrystalline anisotropy and orbital moments", "method": {"name": "r²SCAN with spin–orbit coupling, in the projected form, by second variation, without the spins' canting", "program": "dft", "known_error": "Our tests hardly cover such a crystal, and so don't give its error. r²SCAN has no unique form for spins that can tilt. On 60 random magnets with small cells, in the DFT code but with older PAW data and coarser k-meshes, the spin–orbit part in its multicollinear form, which we trust less, differed from the projected form's by a median of 21%, and had the other sign for 6."}, "notes": ["The anisotropy field is 2K/M, the magnetic hardness is √(K/μ₀M²), and the bound on the energy product is for a coercivity as large as that field.", "The anisotropy is for 0 K, and includes the dipolar energy. We haven't tested the orbital moments against measurements.", "An element's sites are numbered as they come in the structure.", "The remaining notes are on the crystal's structure and ground state.", "In our tests on five chlorides and bromides, the gap in r²SCAN with a U was up to 1.5 eV too narrow. We have tested no fluoride, whose gap may be several eV too narrow.", "r²SCAN+U can choose the wrong magnetic order, or give one to a crystal that really has none."], "caution": "Some of these results are doubtful; see the notes after them.", "structure": {"cell": {"a": 5.037, "b": 5.341, "c": 9.136}, "sites": [["Fe", "4a", 0.1577, 0.1281, 0.1305], ["F", "4a", 0.0672, 0.8835, 0.7406], ["F", "4a", 0.049, 0.4129, 0.2239], ["F", "4a", 0.1411, 0.6551, 0.4829], ["F", "4a", 0.2504, 0.1363, 0.5371]], "relaxed_in": "r²SCAN+U (U = 2.5 eV on Fe)", "starting_structure": "a calculated one from the Open Quantum Materials Database"}, "values": {"anisotropy_constant_MJ_per_m3": 0.23, "anisotropy_energy_meV_per_magnetic_atom": 0.088, "easy_axis": "c", "hard_axis": "a", "direction_is_clear_of_the_known_error": null, "anisotropy_field_T": 0.76, "magnetic_hardness_parameter": 0.71, "bound_on_the_energy_product_kJ_per_m3": 115, "spin_magnetisation_T": 0.76, "orbital_moments_μB": {"spins along c": {"Fe": 0.004, "F1": 0.003, "F4": 0.003}, "spins along b": {"Fe": 0.006, "F1": 0.004, "F4": 0.002}}}, "ground_state": {"method": "r²SCAN+U", "program": "dft", "energy_above_hull_meV_per_atom": 39, "magnetic_order": "ferromagnetic"}, "notes_on_the_results": {"notes": ["These values may be far off, even in sign, since it is an insulator whose Fe has 4 of one spin's d orbitals, and none of the other's, over 80% full.", "Spin–orbit coupling is added to the collinear state by second variation. In r²SCAN the spin moments within atomic spheres are Fe 3.04, F1 0.15, F2 0.10, F3 0.11, F4 0.15 μB. This calculation leaves out the U, so its moments and gap differ from the ground state's. Without spin–orbit coupling, and on a rough k-mesh, the gap is about 1.4 eV.", "The easiest direction comes out as c. Spins along b cost 0.088 meV per magnetic atom more, and along a, the hardest, 0.125. The barrier between the first two is K = 0.228 MJ/m³. In our tests on insulators semilocal functionals have missed by as much as this K, so which direction is easiest is in some doubt.", "In meV per magnetic atom, the energy along b less that along c is made of +0.085 from spin–orbit coupling in second variation and +0.002 from the dipolar fields between the atoms (without a sample's shape). Half the change in each element's spin–orbit energy is Fe +0.098, F −0.012. That splits what two elements cause together equally between them, and would add up to the first part if second order were exact.", "Orbital moments are means over a site's atoms, projected on orthogonalised (Löwdin) atomic orbitals, in second variation, and positive where parallel to the atom's spin.", "The dipolar part is summed over the spin density of the run without spin–orbit coupling. It leaves out each atom's field on itself, taking an atom to be all the points that lie nearest to it. With touching spheres as the atoms, it would be +0.005 meV per magnetic atom, in place of +0.002.", "In its projected form, r²SCAN sees the spin density only along the direction that is being tested, so a tilt of the spins away from that direction has no exchange field. Symmetry lets the spins cant when they lie along some of these directions. The projected form leaves out the energy of that canting, which can exceed the whole anisotropy, and reverse its sign. Second variation in the multicollinear form, which includes canting but can also give an ion a false anisotropy, above all one of spin ½, would make the whole energy along b less that along c +0.147 meV per magnetic atom, in place of +0.088.", "The finest k-mesh has 432 points, with a smearing of 0.05 eV. The directions are compared by their free energies at that smearing. The PAW data and the cutoff, of 627 eV, are the defaults of the DFT code.", "The remaining notes are on the crystal's structure and ground state.", "The crystal's relaxation moved far from the starting structure.", "Another structure of this formula, one built by analogy with a form of RuF₄, in space group P2_1/c, lies 9 meV per atom below the crystal."]}, "run_times": {"this_property": ["r²SCAN single point (20 atoms, 54 k-points, spin-polarised): 37 s on 4 vCPUs (Intel Xeon).", "NumPy and SciPy, dipolar sum over the spin density: 25 s on 4 vCPUs (Intel Xeon).", "r²SCAN single point with force-theorem magnetic anisotropy, continued from the converged state, 2 runs (20 atoms, 54 k-points, 432-point k-mesh for the non-self-consistent bands, spin-polarised): 4.3 to 6.1 min each on 4 vCPUs (Intel Xeon).", "Together these used 46 vCPU-minutes."]}}